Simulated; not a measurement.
{"formula": "SmB6O8[B(OH)3](OH)5", "space_group": "P-1", "property": "refractive index and optical absorption", "method": {"name": "r²SCAN+rVV10 by independent particles, moved to HSE06's gap, without excitons, local fields, phonons or spin–orbit coupling", "program": "our DFT code", "known_error": "We have no test with 4f electrons held in the core, and in our tests on 54 other crystals with direct gaps over 1.2 eV, it missed the refractive index measured below the gap by 3% on average."}, "notes": ["Local fields would lower the index and the absorption most for light polarised perpendicular to its layers. In our tests on four layered semiconductors, that index less the one within the layers was 0.2 to 0.6 too high, so a large birefringence may be half the real one, and a small one many times too small or of the wrong sign. The 4f electrons of Sm are held in the core, so every transition from or to them is missing, and the real crystal can absorb light below these onsets.", "The onsets share the error of HSE06's gap. In our tests on 19 crystals other than halides to which it gave over 6 eV, HSE06 missed the measured gap, mostly an edge of absorption, by 0.65 eV on average, and was usually too narrow.", "The remaining notes are on the crystal's structure and ground state.", "Sm is calculated as trivalent, with its 4f electrons held in the core, so their moment and levels are left out. Its PAW file is pslibrary's, regenerated with an added f projector that was set by agreement with VASP.", "Sm's empty 4f level may really lie below the conduction band, and narrow the gap.", "The gap in r²SCAN+rVV10 is usually too narrow, unless a real 4f level lies inside it."], "structure": {"cell": {"a": 6.792, "b": 7.124, "c": 12.28, "alpha": 92.61, "beta": 99.62, "gamma": 102.22}, "sites": [["Sm", "2i", 0.2106, 0.2401, 0.4544], ["H", "2i", 0.0427, 0.1639, 0.1348], ["H", "2i", 0.0348, 0.6083, 0.0842], ["H", "2i", 0.1297, 0.5662, 0.6447], ["H", "2i", 0.2025, 0.7405, 0.2244], ["H", "2i", 0.2741, 0.5105, 0.8746], ["H", "2i", 0.3938, 0.2356, 0.0875], ["H", "2i", 0.45, 0.1728, 0.9099], ["H", "2i", 0.4845, 0.9735, 0.6366], ["B", "2i", 0.0661, 0.8295, 0.3625], ["B", "2i", 0.1212, 0.0071, 0.7801], ["B", "2i", 0.2655, 0.7561, 0.5447], ["B", "2i", 0.2808, 0.6666, 0.0144], ["B", "2i", 0.3231, 0.2941, 0.7073], ["B", "2i", 0.3432, 0.6241, 0.3681], ["B", "2i", 0.4091, 0.4014, 0.225], ["O", "2i", 0.0443, 1.0005, 0.3055], ["O", "2i", 0.1005, 0.8993, 0.8667], ["O", "2i", 0.1217, 0.6923, 0.6191], ["O", "2i", 0.1261, 0.3042, 0.6392], ["O", "2i", 0.1659, 0.8932, 0.4771], ["O", "2i", 0.1878, 0.5276, 0.9301], ["O", "2i", 0.1752, 0.6935, 0.098], ["O", "2i", 0.2059, 0.7388, 0.3068], ["O", "2i", 0.2859, 0.5915, 0.4743], ["O", "2i", 0.3018, 0.1338, 0.7782], ["O", "2i", 0.302, 0.4333, 0.308], ["O", "2i", 0.3209, 0.2498, 0.1495], ["O", "2i", 0.4107, 0.4735, 0.7796], ["O", "2i", 0.4494, 0.2703, 0.6243], ["O", "2i", 0.4751, 0.8479, 0.5999], ["O", "2i", 0.4765, 0.7653, 0.0172]], "relaxed_in": "r²SCAN+rVV10", "starting_structure": "a calculated one from the Materials Project"}, "values": {"refractive_index_at_long_wavelengths": 1.57, "electronic_permittivity": 2.47, "refractive_index_at_589_nm": 1.58, "refractive_index_at_589_nm_by_polarisation": {"at 32° from b": 1.55, "at 24° from c": 1.59, "at 38° from a": 1.6}, "birefringence_at_long_wavelengths": 0.054, "birefringence_at_589_nm": 0.055, "abbe_number": 87, "onset_of_direct_absorption_at_1_per_μm_eV": 7.92, "onset_above_band_gap_eV": 0.1, "onset_of_direct_absorption_at_10_per_μm_eV": 8.65, "direct_absorption_at_589_nm_per_μm": 0, "efficiency_of_an_ideal_solar_cell_0.5_μm_thick_by_direct_absorption_percent": 0.0}, "ground_state": {"method": "r²SCAN+rVV10", "program": "our DFT code", "energy_above_hull_meV_per_atom": 0, "magnetic_order_without_4f_moments": "none"}, "notes_on_the_results": {"notes": ["Every transition is moved up by 1.32 eV, which makes the least direct gap 7.83 eV, as in HSE06. That is also its band gap, to within 0.02 eV.", "The transition across r²SCAN+rVV10's least direct gap, at Γ, is forbidden or nearly so: its Kane energy 2|p|²/m is under 0.01 eV. The first transition at that point whose mean Kane energy is 1 eV or more lies 1.12 eV higher.", "Some polarisation reaches 1 per μm at 7.89 eV, and at 8.25 eV all of them do, a spread of 0.36 eV. The first polarisation lies at 45° from a and the last at 25° from c, 74° apart.", "Up to 15 eV, the mean ε₂, smoothed by 0.1 eV, has a peak of 2.9 at 11.3 eV."]}, "run_times": {"this_property": ["Our DFT code, HSE06 single point with band energies (64 atoms, 12 k-points, bands at 7 k-points): 8.6 min on 16 vCPUs (AMD EPYC).", "Our DFT code, r²SCAN+rVV10 single point with independent-particle optics (64 atoms, 32 k-points, 308 bands, k·p interpolation between the k-points): 79 s on 16 vCPUs (AMD EPYC).", "Our DFT code, r²SCAN+rVV10 single point with independent-particle optics (64 atoms, 32 k-points, 1 k-point for the optics, 124 empty bands): 44 s on 16 vCPUs (AMD EPYC).", "Together these used 2.8 vCPU-hours."]}}